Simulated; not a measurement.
{"property": "migration barrier of a dopant or an impurity", "host": "ZnS", "host_structure": "zinc-blende", "guest": "Zr", "defect": "interstitial Zr", "charge": 2, "unpaired_electrons": 0, "choice_of_charge": "A rough first look in r²SCAN tried the charges +4, +3, +2, +1 and 0. This one was taken as the lowest of those over part of the gap. It needn't be the stable one at a given Fermi level.", "definition": "The highest point of the lowest path that was found on which the guest can travel without end in at least one direction, counted from the defect's lowest form (a form is a relaxed local minimum), at a fixed charge and spin. As for diffusion in equilibrium, the path needn't pass through that form, though a guest that starts there has to get out of it first. The guest may take a host atom's site while that atom stays beside it (within 3.3 Å for the lowest form, unless the path has a lower one, and about 4.7 Å on the way, or 0.3 Å more in the larger cell). It leaves out the energy to form the defect, and any trapping at others.", "method": "Plane-wave PAW DFT in our DFT code, on the host's r²SCAN lattice, with the supercell fixed and all atoms free. Forms were relaxed from many starts and joined by climbing-image elastic bands, in r²SCAN at 420 eV, in 64 sites with 2×2×2 k-points. The search then went on from its low forms and hops in 216 sites with one mean-value k-point. In all it took 165 relaxations and 97 bands in r²SCAN. r²SCAN's barrier is from single points on the deciding structures, at 520 eV with 2×2×2 k-points. HSE06's adds to each of those the change from r²SCAN to HSE06 in the 64-site cell, where both relaxed the forms and the bands. HSE06 had no search of its own. The barrier has no spin polarisation. Single points at 420 eV, with the searches' k-points, then tested the lowest form and the highest saddle against r²SCAN's triplet and, if that lay under 2.5 eV above, against a start with opposite spins. Warnings about magnetism can come from those. A charged cell has a uniform background, and no correction, which would nearly cancel in a barrier. There is no zero-point, thermal, spin–orbit or added dispersion term.", "known_errors": "Against measured barriers of interstitials, r²SCAN missed 13 in covalent semiconductors, mostly silicon, by 0.11 eV on average (at worst 0.75 too low); 5 of H, Li and He in TiO₂, SnO₂ and In₂O₃ by 0.42 eV on average (at worst 1.15 too low); and 10 loosely measured ones, most in nitrides, by 0.43 eV on average (at worst 1.15 too low). HSE06 did about as well. None was of a halogen or in HfO₂, ZrO₂ or Al₂O₃, and a measured barrier can include trapping or be along a harder direction. The search can miss a lower form or path. A second one, with other random starts and twice the effort, moved 3 of 97 barriers by over 0.1 eV. VASP, on the same structures, came within 0.02 eV of 18 r²SCAN barriers of closed-shell defects in hosts with a gap, on average, and 0.11 at worst.", "migration_barrier_eV": {"r2SCAN": 0.74, "HSE06": 0.81}, "r2SCAN_barrier_is_for_travel": "in all three dimensions", "directions": {"about": "These are r²SCAN's as relaxed, and those by extent count from form A. Directions and planes are in the conventional cell, and stand for their equivalents, which together may span more dimensions than one path does. All but the lowest had a lighter search, and so are upper bounds.", "r2SCAN_barriers_by_extent_of_travel_eV": {"in all three dimensions": 0.74}}, "path": {"about": "Structures and energies here are r²SCAN's as relaxed, before the final single points, and energies count from form A. A letter stands for all of a form's copies by symmetry, and a hop may be taken either way. Up to five of the lowest forms are listed, with those on the path. Other atoms than those named may lie well off their sites.", "forms": {"A": {"r2SCAN_energy_eV": 0.0, "is": "Zr between the sites. Nearest to the guest are 3 S at 2.51 Å, 1 Zn at 2.52 Å, 3 Zn at 2.96 Å and 3 S at 3.00 to 3.01 Å."}, "B": {"r2SCAN_energy_eV": 0.17, "is": "Zr on a site of Zn, with a displaced Zn atom 2.6 Å from it. Nearest to the guest are 4 S at 2.47 to 2.56 Å and 1 Zn at 2.61 Å."}, "C": {"r2SCAN_energy_eV": 0.33, "is": "Zr on a site of Zn, with a displaced Zn atom 2.6 Å from it. Nearest to the guest are 4 S at 2.43 to 2.57 Å and 1 Zn at 2.65 Å."}, "D": {"r2SCAN_energy_eV": 0.72, "is": "Zr between the sites. Nearest to the guest are 4 S at 2.45 to 2.52 Å and 1 Zn at 2.60 Å."}}, "hops": [{"hop": 1, "between": ["C", "A"], "largest_moves": "Zn by 2.7 Å and Zr by 1.7 Å", "r2SCAN_energies_along_it_eV": [0.33, 0.43, 0.74, 0.63, 0.47, 0.28, 0.08, 0.0], "is_the_highest": true}, {"hop": 2, "between": ["A", "A"], "largest_moves": "Zr by 1.0 Å", "r2SCAN_energies_along_it_eV": [0.0, 0.19, 0.6, 0.19, 0.0]}], "a_sequence_of_hops_that_repeats": [1, 1, 2], "at_the_highest_saddle": "Nearest to the guest are 3 S at 2.45 to 2.53 Å and 1 Zn at 2.61 Å."}, "other_spins_with_energies_over_this_lowest_form": [{"unpaired_electrons": 2, "lowest_form_eV": {"r2SCAN": 0.18, "HSE06": 0.07}, "top_of_its_path_eV": {"r2SCAN": 1.21, "HSE06": 1.22}}], "r2SCAN_as_relaxed_by_sites_in_the_supercell_eV": {"64": 0.62, "216": 0.74, "64, for the larger cell's form and saddle": 0.62}, "structures": {"about": "The cells are the host's r²SCAN ones. The atoms are those within 4.5 Å of the guest, in Å from it, as r²SCAN relaxed them. The saddle needn't lie beside the lowest form.", "space_group": "F-43m (216)", "conventional_cell_ang": [[5.389, 0.0, 0.0], [0.0, 5.389, 0.0], [0.0, 0.0, 5.389]], "supercell_ang": [[0.0, -16.167, 0.0], [-16.167, 0.0, 0.0], [0.0, 0.0, -16.167]], "lowest_form": ["Zr 0.00 0.00 0.00", "S -0.54 2.39 -0.54", "S -0.54 -0.54 2.39", "S 2.39 -0.54 -0.54", "Zn 1.46 1.46 1.45", "Zn 1.11 -1.94 -1.94", "Zn -1.94 -1.94 1.11", "Zn -1.94 1.11 -1.94", "S -0.33 -2.97 -0.33", "S -0.33 -0.33 -2.97", "S -2.97 -0.33 -0.33", "Zn 3.74 -1.76 1.03", "Zn 1.03 -1.76 3.74", "Zn 3.74 1.03 -1.76", "Zn -1.76 1.03 3.74", "Zn 1.03 3.75 -1.76", "Zn -1.76 3.75 1.03"], "highest_saddle": ["Zr 0.00 0.00 0.00", "S -0.69 1.22 -2.01", "S -0.69 -2.01 1.22", "S 2.18 0.91 0.91", "Zn -0.19 -1.84 -1.84", "Zn -1.92 -0.46 2.53", "Zn -1.92 2.54 -0.46", "S -2.98 0.87 0.87", "S 2.27 -1.76 -1.76", "Zn 0.90 2.32 2.32", "S -0.46 0.93 3.65", "S -0.46 3.65 0.93", "Zn -2.00 -0.39 -3.22", "Zn -2.00 -3.23 -0.38", "S -3.23 -1.80 -1.79", "Zn 0.95 -3.25 2.42", "Zn 0.95 2.42 -3.25", "Zn 3.58 -0.47 2.28", "Zn 3.58 2.29 -0.47"]}, "warnings_in_any_run_including_those_set_aside": {"cutoff_below_recommended": "The cutoff of 420 eV is below the recommended 500 eV.", "changed_orbitals": "An atom's p, d or f electrons moved to other orbitals or atoms between two SCF runs.", "neb_electronic_states": "The barrier may be based on energies from two different electronic states.", "neb_end_point": "The last end point is at least 0.183 eV higher than another geometry on the same side of the energy maximum, so the barrier from this end point is underestimated.", "changed_spin": "The magnetic moment of an atom or the cell changed by 0.4 Bohr magnetons between two SCF runs.", "lost_moment": "An atom or the cell lost its initial magnetic moment."}, "run_times": ["a first look at one charge, with several r²SCAN relaxations side by side, in our DFT code (65 atoms): 880 s on 16 vCPUs (AMD EPYC).", "a stretch of the search, which is many r²SCAN relaxations and elastic bands, in our DFT code, 10 runs (65 to 217 atoms): 2,141 to 7,570 s each on 16 vCPUs (AMD EPYC).", "r²SCAN single point, in our DFT code, 6 runs (65 atoms): 16 to 94 s each on 16 vCPUs (AMD EPYC).", "r²SCAN single point, at the higher cutoff and on the finer mesh, in our DFT code, 7 runs (217 atoms): 279 to 635 s each on 16 vCPUs (AMD EPYC).", "relaxations in r²SCAN and then in HSE06, in our DFT code, 3 runs (65 atoms): 168 to 898 s each on 16 vCPUs (AMD EPYC).", "elastic bands in r²SCAN and then in HSE06, with their ends' relaxations, in our DFT code, 4 runs (65 atoms): 1,041 to 2,157 s each on 16 vCPUs (AMD EPYC).", "HSE06 single point, in our DFT code, 2 runs (65 atoms): 127 to 365 s each on 16 vCPUs (AMD EPYC).", "r²SCAN single points that test a closed shell against spin-polarised states, in our DFT code (217 atoms): 955 s on 16 vCPUs (AMD EPYC).", "r²SCAN and HSE06 single points that test a closed shell against spin-polarised states, in our DFT code, 2 runs (65 atoms): 1,151 to 1,494 s each on 16 vCPUs (AMD EPYC).", "a stretch of the search, which is many r²SCAN relaxations and elastic bands, in our DFT code (217 atoms): 7,277 s on 32 vCPUs (AMD EPYC).", "r²SCAN single point, at the higher cutoff and on the finer mesh, in our DFT code, 2 runs (217 atoms): 403 to 472 s each on 32 vCPUs (AMD EPYC).", "elastic bands in r²SCAN and then in HSE06, with their ends' relaxations, in our DFT code, 4 runs (65 atoms): 1,428 to 4,957 s each on 32 vCPUs (AMD EPYC, Intel Xeon)."]}